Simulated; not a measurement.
{"formula": "NaAg2US4", "space_group": "I-4m2", "property": "plasma frequency and Fermi velocity", "method": {"name": "r²SCAN", "program": "The DFT code and BoltzTraP2 26.3.1", "known_error": "In our tests on 28 metals, its plasma frequencies missed the measured ones by 13% in the median and were mostly too high, most of all in the magnets Fe and FeSn, at 1.7 and 2.6 times the measured."}, "notes": ["BoltzTraP2 interpolated the bands from 1080 irreducible k-points. The sums over the Fermi surface are at 300 K, without spin–orbit coupling. The plasma frequency is Drude's, unscreened. All electrons are taken to have one mean free path λ, which isn't calculated. Correlations that make electrons heavier are left out.", "In reality an actinide's 5f bands are much changed by spin–orbit coupling and by correlation, which are left out, so these figures are only a rough guide wherever those bands reach the Fermi level.", "These are the figures of the magnetic order that is given, and can change much with that order.", "The remaining notes are on the crystal's structure and ground state.", "A partly filled 5f shell has several states in r²SCAN, and a calculation can end in one that is up to 0.1 eV per atom above the lowest, with another gap and another ranking of the magnetic orders.", "The ground state's moments on uranium are the spins alone, without the orbital moments that spin–orbit coupling brings. The real moments on uranium, and their order, may be quite different, or they may vanish.", "r²SCAN puts the filled 5f levels of uranium too high and the empty ones too low, which can close a gap.", "r²SCAN can give a metal moments that are too large, or that the real one lacks, and can choose the wrong order."], "caution": "Some of these results are doubtful; see the notes after them.", "structure": {"cell": {"a": 5.416, "c": 11.267}, "sites": [["Na", "2a", 0, 0, 0], ["Ag", "2b", 0, 0, 0.5], ["Ag", "2c", 0, 0.5, 0.25], ["U", "2d", 0, 0.5, 0.75], ["S", "4e", 0, 0, 0.2472], ["S", "4f", 0, 0.5, 0.5235]], "relaxed_in": "r²SCAN", "starting_structure": "a calculated one from the Alexandria database"}, "values": {"plasma_frequency_eV": 0.55, "rms_fermi_velocity_1e5_m_per_s": 1.92, "resistivity_times_mean_free_path_1e-16_ohm_m2": 390, "lowest_plasma_frequency_eV": 0.02, "highest_plasma_frequency_eV": 0.68, "resistivity_times_mean_free_path_along_best_axis_1e-16_ohm_m2": 260, "resistivity_times_mean_free_path_along_worst_axis_1e-16_ohm_m2": null}, "ground_state": {"method": "r²SCAN", "program": "dft", "energy_above_hull_meV_per_atom": 26, "magnetic_order": "antiferromagnetic", "kind_of_order_is_decided_in_this_method": false}, "notes_on_the_results": {"notes": ["The plasma frequency is 0.68 eV in the ab plane and 0.02 along c, with a root mean square of 0.55. On their own k-mesh, these sums have 0.066 states per eV and atom at the Fermi level.", "The resistivity times λ is 260 × 10⁻¹⁶ Ω m² in the ab plane and over 100000 along c, with a harmonic mean of 390. A product of over 999 isn't given as a value, since it is only rough, and the k-mesh's noise can make it far too low.", "A plasma frequency under 0.2 eV may be mostly the k-mesh's noise.", "In this method it has few carriers, whose number rests on a slight overlap of the bands, so these figures are only rough.", "The remaining notes are on the crystal's structure and ground state.", "The magnetic order is undecided, since the lowest states are too close to rank with confidence.", "The ground state's bands, in r²SCAN, touch or overlap only slightly, and that functional can close a real gap.", "Spin–orbit coupling takes the ground state's density of states at the Fermi level from 0.08 to 0.13 per eV per atom."]}, "run_times": {"this_property": ["r²SCAN single point with band energies, 11 runs (16 atoms, 300 k-points, spin-polarised): from 16 s (bands at 32 k-points) to 2.5 min (bands at 360 k-points) on 16 vCPUs, summing to 17 min.", "BoltzTraP2, band interpolation and Boltzmann transport, 5 runs (16 atoms, 12 bands): from 2 s (32 irreducible k-points) to 9 s (1,080 irreducible k-points) on 4 vCPUs (Intel Xeon), summing to 21 s.", "Together these used 4.5 vCPU-hours."]}}